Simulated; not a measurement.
{"formula": "ScZrPt2Zn2", "space_group": "P-3m1", "property": "plasma frequency and Fermi velocity", "method": {"name": "r²SCAN", "program": "The DFT code and BoltzTraP2 26.3.1", "known_error": "In our tests on 28 metals, its plasma frequencies missed the measured ones by 13% in the median and were mostly too high, most of all in the magnets Fe and FeSn, at 1.7 and 2.6 times the measured."}, "notes": ["BoltzTraP2 interpolated the bands from 602 irreducible k-points. The sums over the Fermi surface are at 300 K, without spin–orbit coupling. The plasma frequency is Drude's, unscreened. All electrons are taken to have one mean free path λ, which isn't calculated. Correlations that make electrons heavier are left out."], "structure": {"cell": {"a": 4.396, "c": 6.065}, "sites": [["Sc", "1a", 0, 0, 0], ["Zr", "1b", 0, 0, 0.5], ["Pt", "2d", "1/3", "2/3", 0.2537], ["Zn", "2d", "1/3", "2/3", 0.7568]], "relaxed_in": "r²SCAN", "starting_structure": "a calculated one from the Alexandria database"}, "values": {"plasma_frequency_eV": 4.7, "rms_fermi_velocity_1e5_m_per_s": 5.29, "resistivity_times_mean_free_path_1e-16_ohm_m2": 12.6, "lowest_plasma_frequency_eV": 4.62, "highest_plasma_frequency_eV": 4.85, "resistivity_times_mean_free_path_along_best_axis_1e-16_ohm_m2": 12.1, "resistivity_times_mean_free_path_along_worst_axis_1e-16_ohm_m2": 12.9}, "ground_state": {"method": "r²SCAN", "program": "dft", "energy_above_hull_meV_per_atom": 91, "magnetic_order": "none"}, "notes_on_the_results": {"notes": ["The plasma frequency is 4.62 eV in the ab plane and 4.85 along c, with a root mean square of 4.70. On their own k-mesh, these sums have 0.51 states per eV and atom at the Fermi level.", "The resistivity times λ is 12.9 × 10⁻¹⁶ Ω m² in the ab plane and 12.1 along c, with a harmonic mean of 12.6."]}, "run_times": {"this_property": ["r²SCAN single point with band energies, 4 runs (6 atoms, 525 k-points): from 12 s (bands at 98 k-points) to 33 s (bands at 320 k-points) on 4 vCPUs (Intel Xeon), summing to 84 s.", "r²SCAN single point with band energies (6 atoms, 525 k-points, bands at 602 k-points): 13 s on 16 vCPUs (Intel Xeon).", "BoltzTraP2, band interpolation and Boltzmann transport, 3 runs (6 atoms, 6 bands): from 8 s (98 irreducible k-points) to 9 s (602 irreducible k-points) on 4 vCPUs (Intel Xeon), summing to 26 s.", "Together these used 11 vCPU-minutes."]}}